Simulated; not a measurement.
{"formula": "SrSn4Se6", "space_group": "P1", "property": "Mössbauer parameters", "of": {"nucleus": "119Sn"}, "method": {"name": "r²SCAN+rVV10", "program": "dft", "known_error": "In our tests its isomer shifts missed 27 measured ones by 0.12 mm/s on average, and its splittings were typically a quarter off, and too large for tin(II)."}, "notes": ["The parameters are for atoms at rest. Velocities are for the γ ray of 23.87 keV. The splitting has the sign of eQVzz, for the excited level's tabulated quadrupole moment Q of −132 mb (Stone, IAEA, INDC(NDS)-0833, 2021). A site's number counts its element's sites in the structure's order.", "The isomer shift is against CaSnO₃ or SnO₂, from the density at the nucleus by a straight line that is fitted to the measured shifts of 27 sites. How well it ranks similar crystals hasn't been tested.", "Spin–orbit coupling is left out, which can move the gradients at and beside Sn. In our tests it moved some heavy elements' by next to nothing, and Bi's in Bi₂Se₃ by over half.", "Where the asymmetry is near 1, the signs and Vzz's axis say little."], "caution": "The crystal's structure or ground state is in some doubt; see the notes after the results.", "structure": {"cell": {"a": 6.179, "b": 6.301, "c": 9.284, "alpha": 73.21, "beta": 72.16, "gamma": 77.13}, "sites": [["Sr", "1a", 0, 0, 0], ["Sn", "1a", 0.3205, 0.7308, 0.3379], ["Sn", "1a", 0.4129, 0.2918, 0.6965], ["Sn", "1a", 0.8145, 0.6858, 0.7614], ["Sn", "1a", 0.9607, 0.3445, 0.3139], ["Se", "1a", 0.046, 0.496, 0.9907], ["Se", "1a", 0.2864, 0.7515, 0.6184], ["Se", "1a", 0.4747, 0.9706, 0.0785], ["Se", "1a", 0.5002, 0.3148, 0.3724], ["Se", "1a", 0.8498, 0.2819, 0.6992], ["Se", "1a", 0.8911, 0.7723, 0.3525]], "relaxed_in": "r²SCAN+rVV10", "starting_structure": "a calculated one from the Alexandria database"}, "values": {"sites": {"Sn1": {"isomer_shift_mm_per_s": 1.66, "quadrupole_splitting_mm_per_s": 0.94, "Vzz_1e21_V_per_m2": -11.0, "asymmetry": 0.41, "Vzz_axis": "towards a neighbouring Se"}, "Sn2": {"isomer_shift_mm_per_s": 3.22, "quadrupole_splitting_mm_per_s": 1.35, "Vzz_1e21_V_per_m2": -15.3, "asymmetry": 0.62, "Vzz_axis": "at 45° to its shortest bond (to Se)"}, "Sn3": {"isomer_shift_mm_per_s": 3.36, "quadrupole_splitting_mm_per_s": 1.37, "Vzz_1e21_V_per_m2": 14.4, "asymmetry": 0.98}, "Sn4": {"isomer_shift_mm_per_s": 3.4, "quadrupole_splitting_mm_per_s": 0.8, "Vzz_1e21_V_per_m2": -9.6, "asymmetry": 0.2, "Vzz_axis": "at 39° to its shortest bond (to Se)"}}, "mean_isomer_shift_mm_per_s": 2.91}, "ground_state": {"method": "r²SCAN+rVV10", "program": "dft", "energy_above_hull_meV_per_atom": 90, "magnetic_order": "none"}, "notes_on_the_results": {"notes": ["At Sn3 the asymmetry is so near 1 that the quadrupole splitting and Vzz have no sign.", "By Löwdin's projections, Sn1's valence shell holds 1.27 s and 2.05 p electrons, of which the p orbital along the axis of Vzz holds 0.71 electrons, and the two across it 0.67 each on average; Sn2's valence shell holds 1.75 s and 1.84 p electrons, of which the p orbital along the axis of Vzz holds 0.74 electrons, and the two across it 0.55 each on average; Sn3's valence shell holds 1.82 s and 1.78 p electrons, of which the p orbital along the axis of Vzz holds 0.49 electrons, and the two across it 0.64 each on average. These counts move charge from anions to cations, so they compare only between sites with like neighbours, and to about 0.03 electron. In our tests an imbalance of under 0.2 electron followed the gradient poorly. In a few test crystals an s electron was worth about +3.6 mm/s of shift, and a p electron −0.4.", "The remaining notes are on the crystal's structure and ground state.", "At its size, the gap in r²SCAN+rVV10 is typically 20 to 40% too narrow, by our tests, and can be under half the real one."]}, "run_times": {"this_property": ["r²SCAN+rVV10 single point with electric field gradients (11 atoms, 128 k-points): 24 s on 16 vCPUs (AMD EPYC).", "r²SCAN+rVV10 single point (11 atoms, 128 k-points): 33 s on 16 vCPUs (AMD EPYC).", "Together these used 15 vCPU-minutes."]}}